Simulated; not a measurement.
{"formula": "Ru2HfSn", "space_group": "Fm-3m", "property": "optical response and colour of a metal", "method": {"name": "r²SCAN", "program": "dft", "known_error": "In our tests on 21 metals, its reflectance near 633 nm missed the measured one by 4 percentage points in the median, but by 19 to 28 in copper, TiN and AuAl₂, and in an earlier test by 38 in VN."}, "notes": ["The spectrum is that of independent particles, without local fields or spin–orbit coupling. The free electrons' damping isn't calculated, but taken as 0.1 eV. The transitions between bands are smeared by 0.1 eV, and their lifetimes, which would smooth peaks and dips, are left out.", "A reflectance is a flat surface's at normal incidence, and the colour is that of its mirror reflection in daylight. They and ε are means over polarisations. The film is free-standing and has that mean ε, and the sunlight is AM1.5G. The sphere is far smaller than the wavelength, and a value for a range is a mean over photon energy. The dip is the lowest clear local minimum from 390 to 750 nm, and its place is only rough."], "caution": "Some of these results are doubtful; see the notes after them.", "values": {"unscreened_plasma_energy_of_free_electrons_eV": null, "lowest_plasmon_eV": null, "interband_onset_eV": null, "reflectance_percent": {"450 nm": 44, "550 nm": 54, "633 nm": 52, "650 nm": 51}, "permittivity_at_633_nm": {"ε1": 22, "ε2": 23}, "dip_in_reflectance": {"wavelength_nm": 480, "reflectance_percent": 41}, "interband_ε2": {"0.5 eV": 9.5, "0.75 eV": 8.2, "1 eV": 7.7, "1.25 eV": 11, "1.5 eV": 19, "2 eV": 24, "3 eV": 20, "5 eV": 21}, "colour_CIELAB": {"L*": 77, "a*": -1, "b*": 8, "C*": 8}, "sunlight_absorbed_by_an_opaque_piece_percent": 51, "daylight_through_a_10_nm_film_percent": 18, "absorption_of_a_small_sphere_in_water_um2_per_um3": {"400 to 700 nm": 7.4, "700 to 1350 nm": 1.8}, "mean_interband_ε2_from_800_to_2500_nm": 11}, "structure": {"cell": {"a": 6.403}, "sites": [["Ru", "8c", 0.25, 0.25, 0.25], ["Hf", "4a", 0, 0, 0], ["Sn", "4b", 0.5, 0.5, 0.5]], "relaxed_in": "r²SCAN", "starting_structure": "a calculated one from the Open Quantum Materials Database"}, "ground_state": {"method": "r²SCAN", "program": "dft", "energy_above_hull_meV_per_atom": 0, "magnetic_order": "none"}, "notes_on_the_results": {"notes": ["In this method it is a semimetal, whose few free carriers depend on how the Fermi level is smeared. Their plasma energy comes out about 0.8 eV, which is too rough to count as a value, and the plasmon gets none either.", "Up to 8 eV, the mean ε₂ of the transitions between bands has local peaks of 28 at 2.2 eV, 32 at 3.3 eV and 22 at 4.8 eV. It is already over 1 at 0.3 eV, the lowest energy that is looked at, so no onset is given.", "Between 0.5 and 5 eV, a small sphere of it in water absorbs with its most prominent peak at 3.64 eV, where its cross-section for each volume is 23 μm² per μm³ and ε is 1.6 + 15i. The sphere's plasmon needs ε₁ near −3.5 and a small ε₂.", "The remaining notes are on the crystal's structure and ground state.", "The ground state's bands, in r²SCAN, touch or overlap only slightly, and that functional can close a real gap."]}, "run_times": {"this_property": ["r²SCAN single point with independent-particle optics (4 atoms, 1,024 k-points, 36 empty bands, k·p interpolation between the k-points): 5.9 min on 4 vCPUs (AMD EPYC)."]}}